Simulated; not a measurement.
{"formula": "Nb5In2", "space_group": "C2/m", "property": "plasma frequency and Fermi velocity", "method": {"name": "r²SCAN", "program": "The DFT code and BoltzTraP2 26.3.1", "known_error": "In our tests on 28 metals, its plasma frequencies missed the measured ones by 13% in the median and were mostly too high, most of all in the magnets Fe and FeSn, at 1.7 and 2.6 times the measured."}, "notes": ["BoltzTraP2 interpolated the bands from 3326 irreducible k-points. The sums over the Fermi surface are at 300 K, without spin–orbit coupling. The plasma frequency is Drude's, unscreened. All electrons are taken to have one mean free path λ, which isn't calculated. Correlations that make electrons heavier are left out."], "values": {"plasma_frequency_eV": 2.77, "rms_fermi_velocity_1e5_m_per_s": 2.46, "resistivity_times_mean_free_path_1e-16_ohm_m2": 17.2, "lowest_plasma_frequency_eV": 2.25, "highest_plasma_frequency_eV": 3.3, "resistivity_times_mean_free_path_along_best_axis_1e-16_ohm_m2": 12.8, "resistivity_times_mean_free_path_along_worst_axis_1e-16_ohm_m2": 24.2}, "structure": {"cell": {"a": 10.082, "b": 3.565, "c": 7.452, "beta": 96.56}, "sites": [["Nb", "2a", 0, 0, 0], ["Nb", "4i", 0.1488, 0, 0.4229], ["Nb", "4i", 0.3022, 0, 0.8665], ["In", "4i", 0.4202, 0, 0.2837]], "relaxed_in": "r²SCAN", "starting_structure": "a calculated one from the Alexandria database"}, "ground_state": {"method": "r²SCAN", "program": "dft", "energy_above_hull_meV_per_atom": 56, "magnetic_order": "none"}, "notes_on_the_results": {"notes": ["The plasma frequency is 3.30 eV along b, 2.66 at 8° from c and 2.25 at 8° from the normal to the bc plane, with a root mean square of 2.77. On their own k-mesh, these sums have 0.92 states per eV and atom at the Fermi level.", "The resistivity times λ is 12.8 × 10⁻¹⁶ Ω m² along b, 18.3 at 9° from c and 24.2 at 9° from the normal to the bc plane, with a harmonic mean of 17.2."]}, "run_times": {"this_property": ["r²SCAN single point with band energies, 8 runs (7 atoms, 384 k-points): from 7 s (bands at 320 k-points) to 22 s (bands at 1,663 k-points) on 16 vCPUs (AMD EPYC), summing to 1.9 min.", "BoltzTraP2, band interpolation and Boltzmann transport, 3 runs (7 atoms, 6 bands): from 5 s (168 irreducible k-points) to 6 s (1,148 irreducible k-points) on 4 vCPUs (AMD EPYC), summing to 17 s.", "BoltzTraP2, band interpolation and Boltzmann transport (7 atoms, 6 bands, 3,326 irreducible k-points): 27 s on 32 vCPUs (AMD EPYC).", "Together these used 45 vCPU-minutes."]}}